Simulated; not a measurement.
{"formula": "CaMgP2O7", "space_group": "P-1", "property": "point defect", "of": {"defect": "O vacancy", "site": ["O", "2i", 0.3743, 0.1023, 0.6575]}, "method": {"name": "DD-RSH-CAM supercell at one k-point, with the atoms held where r²SCAN left them after a search in PBEsol, and corrected for its size", "program": "VASP 6.6.1, with our DFT code for the band gap and the permittivities, and pydefect 0.10.1 for the correction", "known_error": "Seven anion vacancies' levels were 0.2 eV from measured ones on average."}, "notes": ["Only the nearest neighbours are listed, so longer bonds may be left out.", "In our tests on nine oxides of Zn, Cd or main-group metals, DD-RSH-CAM's gap was always wider than the measured one, by 0.7 eV on average. So this gap may be too wide, and levels may lie nearer one edge or both than is given.", "The remaining notes are on the crystal's structure and ground state.", "The gap in r²SCAN is typically 20 to 30% too narrow, by our tests."], "caution": "Some of these results are doubtful; see the notes after them.", "structure": {"cell": {"a": 6.437, "b": 6.531, "c": 6.622, "alpha": 66.14, "beta": 87.03, "gamma": 82.52}, "sites": [["Ca", "2i", 0.14, 0.2313, 0.3203], ["Mg", "2i", 0.3512, 0.4017, 0.7251], ["P", "2i", 0.142, 0.7307, 0.2493], ["P", "2i", 0.3709, 0.8615, 0.8276], ["O", "2i", 0.029, 0.3949, 0.7828], ["O", "2i", 0.066, 0.8838, 0.3631], ["O", "2i", 0.2195, 0.8947, 0.0169], ["O", "2i", 0.2716, 0.7066, 0.7534], ["O", "2i", 0.3283, 0.5542, 0.3646], ["O", "2i", 0.3743, 0.1023, 0.6575], ["O", "2i", 0.4158, 0.244, 0.063]], "relaxed_in": "r²SCAN", "starting_structure": "a guess, made by putting other elements into another crystal's structure, and relaxing or resizing it with learned potentials"}, "values": {"host_band_gap_eV": 9.73, "stable_charges": [2, 0], "further_charges_may_be_stable": true, "transition_levels": [{"charges": "+2/0", "above_valence_band_eV": 4.76, "below_conduction_band_eV": 4.97}]}, "ground_state": {"method": "r²SCAN", "program": "our DFT code", "energy_above_hull_meV_per_atom": 0, "magnetic_order": "none"}, "notes_on_the_results": {"notes": ["Charges from +2 to 0 were calculated, in a supercell of 88 atoms whose images lie 9.5 Å apart. There, at one mean-value k-point, away from Γ, VASP relaxed eight defect structures with PBEsol, and then, with r²SCAN, the best at each charge that the defect held. A relaxation stops, often at its first step in the second functional, once it is predicted to gain under 4 meV more in the first or 8 meV in the second, and that gain is counted. One that runs out of steps may have up to 50 meV left. The size correction (after Kumagai and Oba) uses a static permittivity of 6.8 to 10.7 by axis. Of three sites it is on the one that is lowest at a charge of +2, by 0.29 and 0.91 eV in PBEsol. Its other charges were started only there, and on another site its levels may differ. Of the seven sites that O has, only three were calculated.", "VASP then ran DD-RSH-CAM on three of the defect's structures and on the perfect cell, with the atoms held. Those are the states that were stable in r²SCAN or might become so, and the hybrid hasn't tested any other charge. The valence-band top is the perfect cell's highest level, moved by r²SCAN's step from its k-point to the true top, and the gap of 9.7 eV is DD-RSH-CAM's by our DFT code. DD-RSH-CAM's share of exact exchange falls from 100% at short range to 37% at long range, which is the inverse of the crystal's electronic permittivity, and is half way between at 0.3 Å.", "As the Fermi level rises through the gap, the defect's charge goes from +2 to 0. (+2/0) lies 4.76 eV above the valence-band top and 4.97 eV below the conduction-band bottom. It takes more than one electron at once (negative U), and there the charge +1 lies 0.38 eV higher. No negative state was found to be stable in the gap.", "Counting from the valence-band top, the study from r²SCAN's energies, in HSE06's gap of 7.2 eV, has (+2/0) at 2.78 eV. That puts (+2/0) 4.43 eV below HSE06's conduction-band bottom.", "At a charge of +2, one P atom nearby moves 1.2 Å away from the site, and then has 4 O at 1.47 to 1.67 Å. At a charge of 0, its nearest P (at first 1.52 Å away) moves about 0.1 Å inwards.", "At a charge of +2, DD-RSH-CAM leaves a force of 1.4 eV/Å, net of any in the perfect cell, on an atom, so that state might gain up to some tenths of an eV by relaxing.", "No run was made at a negative charge, since the search stops where PBEsol shows no level of the defect's own for more electrons, so such a state isn't ruled out."]}, "run_times": {"this_property": ["Our DFT code, r²SCAN DFPT permittivity and Born charges with their ground state (22 atoms, 48 k-points, further k-points of its own for the field's response): 15 s on 16 vCPUs (AMD EPYC).", "Our DFT code, RPA@r²SCAN dielectric matrix at one q-point with its ground state (22 atoms, 4 k-points, 1,053 empty bands, 150 eV screening cutoff): 40 s on 16 vCPUs (Intel Xeon).", "Our DFT code, DD-RSH-CAM single point (22 atoms, 3×3×3 k-mesh): 78 s on 16 vCPUs (Intel Xeon).", "Our DFT code, DD-RSH-CAM's screened stand-in single point with band energies (22 atoms, 3×3×3 k-mesh, bands at 1 k-point): 45 s on 16 vCPUs (AMD EPYC).", "Our DFT code, r²SCAN single point (22 atoms, 48 k-points): 14 s on 4 vCPUs (AMD EPYC).", "Our DFT code, HSE06 single point with band energies (22 atoms, 3×3×3 k-mesh, bands at 1 k-point): 82 s on 16 vCPUs (AMD EPYC).", "Our DFT code, r²SCAN single point with band energies (22 atoms, 80 k-points, bands at 4 k-points): 12 s on 16 vCPUs (AMD EPYC).", "Our DFT code, r²SCAN DFPT Γ-point phonons, permittivity and Born charges with their ground state (22 atoms, 48 k-points, further k-points of its own for the field's response): 58 s on 16 vCPUs (AMD EPYC).", "pydefect, finite-size charge corrections, 10 runs: 2 to 4 s each on 4 vCPUs, summing to 27 s.", "Its runs, timed or not, include those on the perfect crystal, and the semilocal search for the defect's structures."]}}